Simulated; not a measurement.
{"formula": "ZrMo", "space_group": "P4/nmm", "property": "electric field gradients and quadrupole couplings", "method": {"name": "r²SCAN", "program": "dft", "known_error": "In our tests on 74 crystals, 83 quadrupole couplings of various elements lay typically 10% from the measured ones, and within 25% four times in five, though small ones can be far off."}, "notes": ["The gradients are for atoms at rest. Vzz is the tensor's principal value of largest size. A coupling is the size of eQVzz/h, for the isotope's tabulated quadrupole moment Q (Stone, IAEA, INDC(NDS)-0833, 2021)."], "caution": "Some of these results are doubtful; see the notes after them.", "values": {"sites": {"Zr": {"Vzz_1e21_V_per_m2": -0.83, "asymmetry": 0.0, "isotope": "91Zr", "quadrupole_coupling_size_MHz": 3.52, "highest_NQR_line_MHz": 1.06}, "Mo": {"Vzz_1e21_V_per_m2": 2.84, "asymmetry": 0.0, "Vzz_axis": "along c", "isotope": "95Mo", "quadrupole_coupling_size_MHz": 1.51, "highest_NQR_line_MHz": 0.453}}}, "structure": {"origin_choice": 2, "cell": {"a": 3.218, "c": 7.329}, "sites": [["Zr", "2c", 0.25, 0.25, 0.1501], ["Mo", "2c", 0.25, 0.25, 0.5959]], "relaxed_in": "r²SCAN", "starting_structure": "a calculated one from the Alexandria database"}, "ground_state": {"method": "r²SCAN", "program": "dft", "energy_above_hull_meV_per_atom": 111, "magnetic_order": "none"}, "notes_on_the_results": {"notes": ["By Löwdin's projections, Mo's d orbitals hold 5.33 electrons, and dxy + dx²−y² − (dxz + dyz)/2 − dz² is −0.05, with z along the axis of Vzz. These counts move charge from anions to cations, so they compare only between sites with like neighbours, and to about 0.03 electron. A positive imbalance makes Vzz more positive, but uneven p orbitals, which aren't counted, often outweigh it.", "At Zr, a coarser mesh of k-points may change the gradient by up to a quarter, or by 0.04 × 10²¹ V/m² where it is small."]}, "run_times": {"this_property": ["r²SCAN single point with electric field gradients (4 atoms, 13,456 k-points): 19 s on 16 vCPUs (Intel Xeon).", "r²SCAN single point with electric field gradients (4 atoms, 5,184 k-points): 24 s on 4 vCPUs (Intel Xeon).", "r²SCAN single point (4 atoms, 2,700 k-points): 22 s on 4 vCPUs (Intel Xeon).", "Together these used 8.1 vCPU-minutes."]}}